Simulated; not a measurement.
{"formula": "Y4Au3In", "space_group": "P4/mmm", "property": "Bader charges", "method": {"name": "r²SCAN, with Bader's analysis of the density", "program": "our DFT code", "known_error": "In our tests on over 100 crystals, our DFT code's and VASP's mean charges of an element differed by 0.01 e in the median, and by about 0.3 e at most, in perchlorates, where our DFT code's match a calculation with all the electrons."}, "notes": ["A Bader charge is not an oxidation state: in a salt it's usually smaller, and in an alloy it also counts how the atoms share the space.", "Our own script averages the atoms' charges, and gives any maximum of the density on a bond between two like atoms of a non-metal or metalloid to those atoms.", "Electrons between the atoms, as in an electride, count as an atom's unless the density has a maximum there.", "The values leave out spin–orbit coupling."], "structure": {"cell": {"a": 5.11, "c": 7.346}, "sites": [["Y", "4i", 0, 0.5, 0.2407], ["Au", "1a", 0, 0, 0], ["Au", "1b", 0, 0, 0.5], ["Au", "1c", 0.5, 0.5, 0], ["In", "1d", 0.5, 0.5, 0.5]], "relaxed_in": "r²SCAN", "starting_structure": "a calculated one from the Alexandria database"}, "values": {"mean_charges_e": {"Y": 1.69, "Au": -1.8, "In": -1.35}, "mean_basin_volumes_Å3": {"Y": 16.2, "Au": 31.7, "In": 32.0}}, "ground_state": {"method": "r²SCAN", "program": "our DFT code", "energy_above_hull_meV_per_atom": 57, "magnetic_order": "none"}, "run_times": {"this_property": ["Our DFT code, r²SCAN single point with Bader charges (8 atoms, 490 k-points): 18 s on 4 vCPUs (AMD EPYC)."]}}